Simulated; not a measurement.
{"formula": "Pb2MnPaS5", "space_group": "Cmc2_1", "property": "orbital make-up of the electronic states", "method": {"name": "r²SCAN, with Löwdin's projections of the states", "program": "our DFT code", "known_error": "In our tests on 61 crystals, our DFT code and VASP agreed within 0.05 eV on a centre and 1 point on a share nine times in ten, but another choice of orbitals often changes a share by 10 to 60% of itself, and typically moves a centre by 0.1 eV, or by 0.3 for an early metal's d and 0.7 for a metal's p."}, "notes": ["Our DFT code projects the states on free atoms' orbitals, made orthogonal by Löwdin's method, and our own script averages over energy, so counts and shares are approximate.", "A shell's centre is the mean energy of the middle 80% of its filled states, over all its element's atoms, and its marks are the means around their 10% and 90% points. Its count includes its share of the bonds, so a formally empty shell has one too.", "Energies are from the valence-band top, and states are counted down to −12 eV, or −17 for Pb 6s, Pb 6p, Pa 6d and S 3p. A shell may have gaps between its marks, so its centre is a mean and needn't be a level. Weight in a distant band can pull a mark far out, and the centre too.", "In reality the 5f states of Pa are much changed by spin–orbit coupling and by correlation, which are left out, so their figures are only a rough guide.", "The shares of the highest filled and the lowest empty state are means over any states that are degenerate with them. Those within 0.3 eV can differ, since a flatter band nearby can outweigh that state.", "The rest of the states lies in shells that aren't named, such as most elements' outer s, or in no orbital, as between the atoms. Most metals' empty p shells aren't projected on, so their neighbours' counts and shares take in part of that weight.", "The d shell of Pa is wide enough to take in part of the neighbours' states, so its weight in the filled states can be too high.", "These states are calculated without spin–orbit coupling, which would split Pb 6p, and could mix or swap the make-up of the band edges.", "The remaining notes are on the crystal's structure and ground state.", "Few compounds of Pa have been made, so a missing competing phase is likelier than usual.", "A partly filled 5f shell has several states in r²SCAN, and a calculation can end in one that is up to 0.1 eV per atom above the lowest, with another gap and another ranking of the magnetic orders.", "r²SCAN puts the filled 5f levels of protactinium too high and the empty ones too low, so the real gap may be much wider than r²SCAN's.", "The ground state's band edges weren't searched for again with spin–orbit coupling, so its gap with that may be too wide. The ground state's two gaps alone don't show whether spin–orbit coupling has inverted the bands.", "With spin–orbit coupling a gap in r²SCAN is usually too narrow, unless the bands are inverted, so it needn't be nearer the real one than the gap without.", "r²SCAN can choose the wrong magnetic order, or give one to a crystal that really has none."], "caution": "The crystal's structure or ground state is in some doubt; see the notes after the results.", "values": {"filled_shells": {"Pb 6s": {"electrons_per_atom": 1.9, "centre_eV": -8.45, "lower_mark_eV": -10.5, "upper_mark_eV": -3.1}, "Pb 6p": {"electrons_per_atom": 1.4, "centre_eV": null, "lower_mark_eV": null, "upper_mark_eV": -2.6}, "Mn 3d": {"electrons_per_atom": 5.3, "centre_eV": -3.75, "lower_mark_eV": -5.1, "upper_mark_eV": -1.9}, "Pa 6d": {"electrons_per_atom": 2.4, "centre_eV": null, "lower_mark_eV": null, "upper_mark_eV": -2.8}, "Pa 5f": {"electrons_per_atom": 1.8, "centre_eV": -1.41, "lower_mark_eV": -3.8, "upper_mark_eV": -0.1}, "S 3p": {"electrons_per_atom": 4.7, "centre_eV": -3.69, "lower_mark_eV": -5.4, "upper_mark_eV": -2.2}}, "shares_within_0.3_eV_of_the_valence_band_top_percent": {"Pa 5f": 90, "Pb 6p": 4, "S 3p": 2, "Mn 3d": 1, "Pa 6d": 1, "the rest": 1}, "shares_within_0.3_eV_of_the_conduction_band_bottom_percent": {"Pa 5f": 48, "Pb 6p": 23, "Pa 6d": 12, "Mn 3d": 7, "S 3p": 5, "the rest": 6}, "shares_of_the_highest_filled_state_percent": {"Pa 5f": 95, "S 3p": 2, "Pb 6p": 1, "the rest": 1}, "shares_of_the_lowest_empty_state_percent": {"Pa 5f": 45, "Pb 6p": 27, "Pa 6d": 11, "Mn 3d": 10, "S 3p": 4, "the rest": 3}, "other_spins_edge_below_the_valence_band_top_eV": 1.55, "other_spins_edge_above_the_conduction_band_bottom_eV": 0.13, "top_and_bottom_have_opposite_spins": false}, "structure": {"cell": {"a": 4.067, "b": 17.22, "c": 12.859}, "sites": [["Pb", "4a", 0, 0.0965, 0], ["Pb", "4a", 0, 0.1179, 0.3476], ["Mn", "4a", 0, 0.4478, 0.2163], ["Pa", "4a", 0, 0.2107, 0.629], ["S", "4a", 0, 0.0514, 0.6152], ["S", "4a", 0, 0.2788, -0.0122], ["S", "4a", 0, 0.3086, 0.268], ["S", "4a", 0, 0.368, 0.6526], ["S", "4a", 0, 0.4944, 0.8828]], "relaxed_in": "r²SCAN", "starting_structure": "a calculated one from the Alexandria database"}, "ground_state": {"method": "r²SCAN", "program": "our DFT code", "energy_above_hull_meV_per_atom": 40, "magnetic_order": "ferrimagnetic", "kind_of_order_is_decided_in_this_method": false}, "notes_on_the_results": {"notes": ["Part of Pb 6p lies far down, among the s bands, which pull its lower mark down to −13.4 eV, and can pull its centre too, which comes out at −5.23 eV, so neither is given as a value.", "Part of Pa 6d lies far down, among the s bands, which pull its lower mark down to −13.6 eV, and can pull its centre too, which comes out at −5.87 eV, so neither is given as a value.", "The remaining notes are on the crystal's structure and ground state.", "The ground state's moments on protactinium are the spins alone, without the orbital moments that spin–orbit coupling brings. The real moments on protactinium, and their order, may be quite different, or they may vanish.", "The magnetic order is undecided, since the lowest states are too close to rank with confidence.", "The gap depends on the order: in r²SCAN and on the same k-points, another state, with opposed spins and no net moment, has a gap that is 0.14 eV wider.", "In its magnetic order, a distortion shifts atoms by up to 0.01 Å, which is averaged out in the structure that is given."]}, "run_times": {"this_property": ["Our DFT code, r²SCAN single point with density of states (36 atoms, 48 k-points, 245-point k-mesh for the density of states, spin-polarised): 24 min on 16 vCPUs (Intel Xeon)."]}}